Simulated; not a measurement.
{"formula": "TlNiCo3O8", "space_group": "C2/m", "property": "relaxed structure and formation energy", "method": {"name": "r²SCAN+U (U = 2.4 eV on Ni and 2.3 eV on Co)", "program": "dft", "known_error": "On oxides and halides with a U in our tests, it missed measured formation enthalpies by 0.03 eV per atom and volumes by 1% on average. Its competing phases and elements may have used any of our builds. Put on one zero, their energies agreed within 0.13 meV per atom in nine of ten, but about one magnetic run in fifty ended in another state."}, "notes": ["A learned potential took the relaxation's first steps, and DFT finished it. No distortion of lower symmetry was looked for, except any that an order of spins or orbitals brings, so the crystal may be unstable against one.", "The values with spin–orbit coupling rest on a further run, with no atom moved and the spins started along c. All the others leave it out.", "The hull is built from a list of measured and predicted phases of these elements, in the same method. Most of those were relaxed by a learned potential and then loosely by DFT, which in a few left the potential's cell as it was.", "The energies of the metals with a U, and of O₂, F₂ and Cl₂, each have a shift that is fitted to measured formation enthalpies.", "A label such as Co1 counts that element's sites, in the structure's order.", "The formation energy is relative to hcp Tl, Ni's fitted energy, Co's fitted energy and O₂'s fitted energy.", "Our list of phases has no other structure of this formula, so none was compared.", "Its gap is called direct or indirect in the zone of the magnetic cell, which is twice as large as the crystal's primitive cell and folds its bands.", "In our tests on oxides, the gap in r²SCAN with a U missed measured ones by 0.5 eV on average, and was about as often too wide as too narrow.", "r²SCAN+U can choose the wrong magnetic order, or give one to a crystal that really has none.", "With a U, an order of the d orbitals can distort a crystal far more than it really does."], "caution": "Some of these results are doubtful; see the notes after them.", "values": {"formation_energy_eV_per_atom": -0.977, "energy_above_hull_meV_per_atom": 87, "band_gap_eV": 0.19, "gap_is_direct": false, "least_direct_gap_eV": 0.39, "density_g_per_cm3": 6.24, "volume_Å3_per_atom": 11.63, "magnetic_order": "antiferromagnetic", "kind_of_order_is_decided_in_this_method": true, "net_moment_μB_per_formula_unit": 0.0, "formation_energy_with_spin_orbit_eV_per_atom": -0.969, "band_gap_with_spin_orbit_eV": 0.19, "dimensions_of_bonding": 3, "is_polar": false, "nearest_neighbours_Å": {"Co–O": 1.85, "Ni–O": 1.9, "Tl–O": 2.14}, "neighbours": {"Tl": "6 O (2 at 2.14 and 4 at 2.45 Å, the nearest two 180° apart)", "Ni": "6 O (4 at 1.90 and 2 at 2.09 Å) [NiO₆ octahedron, uneven bonds, angles 84 to 96°]", "Co1 and Co2": "6 O at 1.85 to 1.90 Å [CoO₆ octahedron, angles 82 to 98°]", "O1": "3 Co (1 at 1.85 and 2 at 1.90 Å)", "O2": "2 Co at 1.89 Å (96° apart), 1 Ni at 2.09 Å and 1 Tl at 2.14 Å", "O3": "2 Co at 1.89 Å, 1 Ni at 1.90 Å and 1 Tl at 2.45 Å"}, "shortest_distances_of_other_pairs_Å": {"Ni–Co": 2.81, "Co–Co": 2.81, "Tl–Co": 3.16}, "lowest_mixture_of_other_formulas": [{"formula": "Co3O4", "space_group": "Fd-3m", "share_of_atoms": 0.538, "formation_energy_eV_per_atom": -1.309, "structure_is_from": "the Materials Project"}, {"formula": "Tl2O3", "space_group": "Ia-3", "share_of_atoms": 0.192, "formation_energy_eV_per_atom": -0.872, "structure_is_from": "the Materials Project"}, {"formula": "Ni7O8", "space_group": "Fm-3m", "share_of_atoms": 0.165, "formation_energy_eV_per_atom": -1.166, "structure_is_from": "our own calculations"}, {"formula": "O2", "share_of_atoms": 0.104}], "energy_above_that_mixture_meV_per_atom": 87}, "structure": {"cell": {"a": 9.811, "b": 5.621, "c": 6.526, "beta": 122.82}, "sites": [["Tl", "2a", 0, 0, 0], ["Ni", "2d", 0, 0.5, 0.5], ["Co", "2c", 0, 0, 0.5], ["Co", "4f", 0.25, 0.25, 0.5], ["O", "4i", 0.2244, 0, 0.6713], ["O", "4i", 0.2463, 0, 0.3027], ["O", "8j", 0.0214, 0.2492, 0.3244]], "relaxed_in": "r²SCAN+U (U = 2.4 eV on Ni and 2.3 eV on Co)", "before_relaxation": {"source": "a calculated one, made by putting other elements into a structure from the Materials Project or the Crystallography Open Database and relaxing it with the learned potential PET-OMat", "space_group": "R-3m", "cell": {"a": 5.735, "c": 16.793}, "sites": [["Tl", "3a", 0, 0, 0], ["Ni", "3b", 0, 0, 0.5], ["Co", "9d", 0.5, 0, 0.5], ["O", "6c", 0, 0, 0.2228], ["O", "18h", 0.1567, 0.8433, 0.1066]]}}, "notes_on_the_results": {"notes": ["The crystal's relaxation began in space group R-3m with 13 atoms in the primitive cell, and didn't keep that symmetry.", "Through its 6 O, Tl shares edges with 6 Co, and corners with 6 Ni. Through its 6 O, Ni shares edges with 6 Co, and corners with 6 Tl. Through its 6 O, each Co shares edges with 2 Tl, 2 Ni and 4 Co.", "Occupations of the d shells' natural orbitals, out of 1 for each spin, with U = 2.3 eV on Co and 2.4 eV on Ni: Ni, majority 1.00 × 2, 0.99, 0.97, 0.67 and minority 1.00 × 2, 0.99, 0.33, 0.20; Co1, majority 1.00 × 2, 0.99, 0.56, 0.53 and minority 0.99 × 2, 0.46, 0.37, 0.20; Co2, majority 0.99 × 2, 0.98, 0.36, 0.34 and minority 0.99, 0.98, 0.96, 0.36, 0.34.", "The electrons with a U may settle in several states, and this is the lowest that a search found in this cell. The orbitals with a U have less symmetry than the starting structure, and the atoms were free to follow.", "Spin–orbit coupling changes the gap by at most a third, and on average narrows the direct gaps by under a third of the least one, so the bands are taken not to be inverted by it."]}, "run_times": {"relaxation_and_ground_state": ["r²SCAN+U single point, 34 runs: from 9 s (13 atoms, 100 k-points, light settings) to 4.7 min (52 atoms, 24 k-points, spin-polarised, light settings) on 4 vCPUs, summing to 25 min.", "r²SCAN+U single point, 5 runs (26 atoms, spin-polarised): from 5 s (24 k-points, light settings) to 26 s (48 k-points, light settings) on 16 vCPUs, summing to 74 s.", "r²SCAN+U search for the lowest filling of the orbitals, 4 runs (spin-polarised, light settings): from 26 s (26 atoms, 9 k-points) to 7.4 min (13 atoms, 16 k-points) on 4 vCPUs, summing to 17 min.", "r²SCAN+U relaxation (13 atoms, 320 k-points, spin-polarised, 15 steps): 4.9 min on 4 vCPUs (Intel Xeon Platinum 8375C).", "r²SCAN+U relaxation, 3 runs (13 atoms, spin-polarised): from 5 s (288 k-points, 4 steps) to 10 s (320 k-points, 17 steps) on one H100 GPU, summing to 25 s.", "r²SCAN+U single point with band energies (26 atoms, 144 k-points, bands at 132 k-points, spin-polarised): 29 s on 16 vCPUs (AMD EPYC).", "r²SCAN+U single point with band energies, 2 runs (26 atoms, spin-polarised): 38 s (50 k-points, bands at 13 k-points) and 70 s (144 k-points, bands at 42 k-points) on 4 vCPUs (Intel Xeon 6975P-C).", "r²SCAN+U single point with band energies (26 atoms, 144 k-points, bands at 30 k-points, spin-polarised): 4 s on one H100 GPU.", "r²SCAN+U+SOC single point with band energies, 2 runs (26 atoms, 50 k-points): 9.0 min (bands at 13 k-points) and 20 min (with a search for the band edges over many further k-points) on 16 vCPUs.", "Together these used 11 vCPU-hours and 29 s of an H100."]}}